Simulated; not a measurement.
{"property": "core-level binding energies and their shifts (XPS)", "surface": "bare Pd(111)", "species": "What this step leaves on the surface.", "step": "Dissociative adsorption, on bare Pd(111): N₂H₄ dissociates at its N–N bond", "equation": "N₂H₄ → NH₂* + NH₂*", "notation": "A star marks what is bound to the surface.", "molecules": ["N₂H₄, hydrazine"], "structure_from": "r²SCAN+rVV10 in our DFT code relaxed it, after a search with a learned potential. In that functional the step's energy is -2.12 eV, where a negative one is downhill. That doesn't show that the step occurs, and the product may have lower forms.", "series": ["Core levels after a step on several surfaces: N₂H₄ dissociates at its N–N bond, changing the surface"], "slab": "The slab was cut from the bulk crystal, with 4 atomic layers. The lowest 2 are held at the bulk's places. Here its cell has 64 Pd, 2 N and 4 H in all, on 1.05 nm², which makes 0.95 of the added species per nm².", "definition": "A binding energy is the energy that takes one electron out of that atom's core shell, with the other electrons relaxed and the nuclei held, as in the main line of an X-ray photoelectron spectrum (XPS). It counts from the Fermi level. For a shift from a gas, the clean face's work function is added. A shift is this line less the other, so that a positive one is a higher binding energy. Its initial-state part is the change in the depth of the shell's Kohn–Sham level without a hole, and its final-state part is the rest, which is negative where the hole is better screened. Satellites, multiplets and vibrations are left out.", "method": "Plane-wave PAW DFT in VASP 6.6.1, in r²SCAN, RPBE and PBEsol, all on that one structure, with a cutoff of 450 eV, real-space projectors, Gaussian smearing of 0.15 eV, a shifted 3×3 mesh, and the Coulomb kernel cut off across the vacuum. The PAW files are Pd, N_GW and H. Each energy is the difference of two self-consistent total energies, with and without the hole (ΔSCF). The hole is spherical and has no spin, and the rest of the core is frozen. The runs have no spin. The electron goes to the Fermi level. Our own classical correction, for a charge and its mirror image with the calculated dipole, takes out the repulsion of the hole's periodic images. Charges are Bader's, from critic2, and count the hole's own. They're only a rough guide to a shift, since a hole makes its atom's basin swell, and the border between two atoms of one element moves easily. So a species' gain of Bader electrons overstates what the hole draws from the slab, most of all where its atom is bonded to the surface. A bond here is a distance within about 0.4 Å of the sum of two covalent radii.", "scale": "The calculation gives only differences, so each functional is made to match one measured line of each element, which no shift depends on: N 1s at 405.52 eV in NH3 gas (as given by Jana and Herbert, 2023); Pd 3d5/2 at 335.08 eV from the Fermi level in palladium (as given by NIST Technical Note 1289).", "known_errors": "Our lab check was on faces of metals, clean and with atoms or small molecules. r²SCAN missed 19 measured shifts of the substrate's own top atoms by 0.07 eV on average, or 20% of their mean size (RPBE by 0.06 eV and PBEsol by 0.06 eV), and by 0.1 at most, and had the right sign in 15 of the 15 of 0.2 eV or more. It missed 34 binding energies by 0.20 eV on average, or 0.05% (RPBE by 0.26 eV and PBEsol by 0.27 eV), and by 0.7 at most. In a change of those from one species or surface to another it missed by 0.29 eV, or 23% of the changes' mean size. That met our own marks. On the molecules by which we chose the PAW files, r²SCAN's shifts differed on average from those of all-electron PySCF, whose whole core relaxes, by 0.04 eV for N (1%; 8 molecules; 0.02 eV in the final-state part alone) and 0.12 eV for Pd (in a shift of only 0.0; 2 molecules; 0.01 eV in the final-state part alone). In tests on Al, Cu or Ru, a line moved by 0.02 eV on average and 0.07 at most with the holes twice as far apart, at the same coverage (6 holes, in PBEsol); by 0.01 eV on average and 0.02 at most with a finer k-mesh (6 holes, in PBEsol); by 0.04 eV on average and 0.14 at most with a cutoff of 600 eV and exact projectors (6 holes, in r²SCAN). At the top of a tall species the holes' distance moved one by 0.11 eV. No thicker slab of a metal was tested. No shift of a surface species from a free molecule was checked against measurements, and such a one also has the error of the face's vacuum level. The lines are for this coverage, and include the field of the species in the other cells. In three PBEsol tests outside metals, a quarter of the coverage moved a line by 0.14 to 0.37 eV, or 14 to 27% of the species' change to the vacuum level. A line also depends on its structure: bonds 0.02 Å shorter moved one molecule's Hf 4f by 0.22 eV.", "substrate": {"about": "Its own lines are of a hole in a supercell of 64 atoms of the bulk crystal, at the slab's calculated lattice. The scales' crystals have lattices of their own, so even a pure metal's line can differ a little from the one that sets its scale.", "binding_energy_eV": {"Pd 3d5/2": {"r²SCAN": 335.09, "RPBE": 335.09, "PBEsol": 335.09}}, "clean_face's_work_function_eV": {"r²SCAN": 5.28, "RPBE": 5.08, "PBEsol": 5.4}, "work_function_with_the_species_in_r²SCAN_eV": 4.38}, "lines": [{"line": "N 1s", "atom": "N1", "which_is": "N in NH2, bonded to 2 H, and to 2 Pd of the surface", "atoms_like_it_with_itself": 2, "bond_lengths_ang": {"H": [1.02, 1.02], "surface Pd": [2.05, 2.05]}, "height_over_the_clean_face's_outermost_heavy_atom_ang": 1.6, "binding_energy_eV": {"r²SCAN": 397.77, "RPBE": 397.84, "PBEsol": 397.93}, "shifts": [{"from": "free N2H4's N bonded to 2 H and N", "eV": {"r²SCAN": -2.91, "RPBE": -3.01, "PBEsol": -2.68}, "initial-state_part_in_r²SCAN_eV": 1.76, "final-state_part_in_r²SCAN_eV": -4.67}], "in_r²SCAN": {"bader_charge_without_and_with_the_hole_e": [-1.07, -1.18], "species'_gain_of_bader_electrons_with_the_hole": 0.7, "correction_for_the_hole's_images_already_included_eV": -0.01}}, {"line": "Pd 3d5/2", "atom": "Pd2", "which_is": "surface Pd bonded to 9 Pd, and to N of the species", "atoms_like_it_with_itself": 4, "bond_lengths_ang": {"Pd": "2.71 to 2.86", "species N": [2.05]}, "height_over_the_clean_face's_outermost_heavy_atom_ang": 0.1, "binding_energy_eV": {"r²SCAN": 335.56, "RPBE": 335.51, "PBEsol": 335.51}, "shifts": [{"from": "the substrate's own line", "eV": {"r²SCAN": 0.48, "RPBE": 0.43, "PBEsol": 0.42}, "initial-state_part_in_r²SCAN_eV": 0.36, "final-state_part_in_r²SCAN_eV": 0.12}], "in_r²SCAN": {"bader_charge_without_and_with_the_hole_e": [0.14, 0.28], "correction_for_the_hole's_images_already_included_eV": 0.0}}], "agreement_of_the_functionals": {"shifts_whose_sign_they_agree_on": 2, "shifts_whose_sign_they_disagree_on": 0, "their_mean_span": "0.19 eV, or 11% of the shifts' mean size"}, "clean_face's_top_atoms'_binding_energies_in_r²SCAN_eV": ["Pd bonded to 9 Pd, 0.0 Å deep: 334.83", "Pd bonded to 12 Pd, 2.2 Å deep: 335.02"], "structure": {"about": "In Å, with z along the outward normal. The atoms with lines are numbered, and the rest of the species and the slab's nearest atoms follow.", "cell_ang": [[11.004, 0.0, 0.0], [-5.502, 9.529, 0.0], [0.0, 0.0, 19.0]], "atoms": ["N1 0.00 0.00 0.00", "Pd2 -1.39 0.12 -1.50", "N 5.50 0.00 0.00", "H 5.50 0.81 0.62", "H 5.50 -0.85 0.56", "H 0.00 0.81 0.62", "H 0.00 -0.85 0.56", "Pd 1.39 0.12 -1.50", "Pd 4.11 0.12 -1.50", "Pd 6.89 0.12 -1.50", "Pd -5.50 -2.35 -1.65", "Pd 0.00 -2.35 -1.65", "Pd -2.76 0.83 -3.75", "Pd -2.75 2.52 -1.59", "Pd -2.75 -2.31 -1.60", "Pd 0.00 2.53 -1.64", "Pd -0.01 0.86 -3.85", "Pd -5.50 2.53 -1.64", "Pd -1.38 -1.51 -3.85"]}, "run_times": ["the ground state of a slab in VASP, in PBEsol and then RPBE and then r²SCAN (70 atoms): 1,502 s on 16 vCPUs (Intel Xeon).", "a core hole of a slab in VASP, in PBEsol and then RPBE and then r²SCAN, 2 runs (70 atoms): 1,276 to 1,803 s each on 16 vCPUs (AMD EPYC)."]}